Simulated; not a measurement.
{"formula": "ZrPd5", "space_group": "Cmmm", "property": "surface energy and work function", "of": {"face": "(1 1 0)", "termination": "half a plane of Pd, with Pd at 0.62 Å, Pd at 1.26 Å and Zr at 1.89 Å beneath it as cut"}, "method": {"name": "r²SCAN on a slab", "program": "dft", "known_error": "In our r²SCAN tests, work functions were 0.2 eV too low on average and up to 0.7 (37 faces of 16 crystals), and five elements' mean surface energies within 21% of measurement; compounds' are untested."}, "notes": ["The surface stress is rough: in our test on one face of a metal, it went from 0.8 to 1.9 N/m with the mesh and the thickness.", "The cut leaves half of one plane on each side, and a face that ends in a whole plane can have very different values.", "The cut breaks 40.2 Pd–Pd (2.78 to 2.84 Å) and 16.1 Zr–Pd (2.78 to 2.83 Å) bonds per nm², for the two new faces together.", "The slab is bare and stoichiometric. A learned potential (PET-OMat) chose its cut and starting positions, from which r²SCAN relaxed it. A reconstruction may have been missed, and no other thickness was tried."], "values": {"surface_energy_J_per_m2": 1.95, "work_function_eV": 4.6, "tensile_surface_stress_averaged_over_directions_N_per_m": 1.7, "outer_atoms_move_out_from_slab_middle_A": {"Pd": -0.16}}, "structure": {"cell": {"a": 4.002, "b": 11.763, "c": 4.001}, "sites": [["Zr", "2a", 0, 0, 0], ["Pd", "2c", 0.5, 0, 0.5], ["Pd", "4i", 0, 0.3359, 0], ["Pd", "4j", 0, 0.1671, 0.5]], "relaxed_in": "r²SCAN", "starting_structure": "a calculated one from the Open Quantum Materials Database", "slab": {"atoms": 48, "thickness_A": 15.2, "surface_cell": {"a": 4.0, "b": 12.43, "gamma": 90.0}}}, "ground_state": {"method": "r²SCAN", "program": "dft", "energy_above_hull_meV_per_atom": 0, "magnetic_order": "none"}, "notes_on_the_results": {"notes": ["Another cut of this face gives 1.96 J/m², as the mean of its two sides."]}, "run_times": {"this_property": ["The learned potential PET-OMat, first guess at the structure, which DFT may not use (6 atoms): 9 s on 4 vCPUs (Intel Xeon).", "The learned potential PET-OMat, screening and relaxations of candidate slabs, 3 runs (at most 112 atoms): from 27 s to 86 s (both of those: 1 face) on 16 vCPUs, summing to 3.3 min.", "r²SCAN relaxation in a fixed cell, 4 runs (cell with vacuum): from 16 s (18 atoms, 81 k-points, 6 steps) to 2.1 min (48 atoms, 27 k-points, 4 steps) on 16 vCPUs, summing to 4.4 min.", "r²SCAN single point, 8 runs: from 9 s (6 atoms, 3,332 k-points) to 1.8 min (48 atoms, 70 k-points, cell with vacuum) on 16 vCPUs, summing to 5.4 min.", "Together these used 3.5 vCPU-hours.", "These runs were for 4 cuts of its faces together."]}}